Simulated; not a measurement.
{"formula": "TlAgCrCl6", "space_group": "C2", "property": "magnetic ground state among collinear orders", "method": {"name": "r²SCAN+U+rVV10 (U = 1 eV on Cr)", "program": "dft", "known_error": "On oxides and halides with a U in our tests, it told rightly whether a magnet has a net moment or is an antiferromagnet in 158 of 184, missed measured ordered moments by 0.3 μB on average, and gave an order to 10 of 11 that really have none. Its competing phases and elements may have used any of our builds. Put on one zero, their energies agreed within 0.13 meV per atom in nine of ten, but about one magnetic run in fifty ended in another state."}, "notes": ["The moments are spins alone, and a site's is that within a sphere whose radius is about 0.4 of its atom's shortest bond.", "A label such as Cl1 counts that element's sites, in the structure's order.", "The values with spin–orbit coupling rest on a further run, with no atom moved and the spins started along c. All the others leave it out."], "caution": "Some of these results are doubtful; see the notes after them.", "values": {"magnetic_order": "antiferromagnetic", "kind_of_order_is_decided_in_this_method": true, "net_moment_μB_per_formula_unit": 0.0, "site_moments_μB": {"Ag": [0.35, -0.35], "Cr": [2.71, -2.71], "Cl1": [0.1, -0.1], "Cl3": [0.12, -0.12]}, "with_spin_orbit": {"sizes_of_spin_moments_μB": {"Ag": 0.35, "Cr": 2.71}}, "without_it_on_the_same_k_points": {"sizes_of_spin_moments_μB": {"Ag": 0.35, "Cr": 2.71}}, "list_of_orders": [{"order": "the ground state's order (spins opposed in none of the Ag–Cr pairs at 3.65 Å, all at 3.81 Å and all of the Ag–Ag pairs at 6.64 Å)", "energy_meV_per_magnetic_atom": -17.3}, {"order": "spins opposed in all of the Ag–Cr pairs at 3.65 Å, all at 3.81 Å and all of the Ag–Ag pairs at 6.64 Å", "energy_meV_per_magnetic_atom": -15.6}, {"order": "Ag opposed to Cr (spins opposed in all of the Ag–Cr pairs at 3.65 Å, all at 3.81 Å and none of the Ag–Ag pairs at 6.64 Å)", "energy_meV_per_magnetic_atom": -15.0}, {"order": "parallel spins", "energy_meV_per_magnetic_atom": 0}]}, "structure": {"cell": {"a": 6.737, "b": 10.8, "c": 6.655, "beta": 93.23}, "sites": [["Tl", "2a", 0, 0, 0], ["Ag", "2b", 0, 0.6782, 0.5], ["Cr", "2b", 0, 0.34, 0.5], ["Cl", "4c", 0.1263, 0.5038, 0.7132], ["Cl", "4c", 0.1508, 0.1997, 0.7236], ["Cl", "4c", 0.209, 0.8373, 0.6838]], "relaxed_in": "r²SCAN+U+rVV10 (U = 1 eV on Cr)", "starting_structure": "a calculated one from the Alexandria database"}, "ground_state": {"method": "r²SCAN+U+rVV10", "program": "dft", "energy_above_hull_meV_per_atom": 79}, "notes_on_the_results": {"notes": ["By their coarse meshes of k-points, the list's energies can be several meV off.", "Spins are parallel out to 3.65 Å, and opposed in all of the Ag–Cr pairs at 3.79 Å.", "This is the lowest state found from 13 collinear starts. The list's distances and energies, per Ag or Cr atom, are from rougher runs with fewer k-points, on the structure relaxed from parallel spins. With the two compared states relaxed and with the full k-points, this state lies 18.9 meV per Ag or Cr atom below parallel spins. The list leaves out further states, from −14.9 up.", "The electrons with a U may settle in several states, and this is the lowest that a search found in this cell.", "The crystal has moments on Ag, which has no U, and in our tests on such compounds the gap in r²SCAN+U+rVV10 was typically a third of HSE06's."]}}